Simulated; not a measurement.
{"formula": "U3Rh3Sb4", "space_group": "I-43d", "property": "a calculation that gave no result", "of": {"calculation": "the Raman spectrum"}, "method": {"name": "the Raman spectrum, for the crystal as relaxed in r²SCAN", "program": "dft"}, "notes": ["The remaining notes are on the crystal's structure and ground state.", "A partly filled 5f shell has several states in r²SCAN, and a calculation can end in one that is up to 0.1 eV per atom above the lowest, with another gap and another ranking of the magnetic orders. In our tests, r²SCAN's volumes for metals with moments on uranium ran from 4% too small to 7% too large.", "DFT can miss strong correlation in the 5f bands of uranium, so the real states at the Fermi level may be quite different.", "r²SCAN can give a metal moments that are too large, or that the real one lacks, and can choose the wrong order."], "caution": "The crystal's structure or ground state is in some doubt; see the notes after the results.", "structure": {"cell": {"a": 9.674}, "sites": [["U", "12a", 0.375, 0, 0.25], ["Rh", "12b", 0.875, 0, 0.25], ["Sb", "16c", 0.0817, 0.0817, 0.0817]], "relaxed_in": "r²SCAN", "starting_structure": "a calculated one from the Materials Project"}, "ground_state": {"method": "r²SCAN", "program": "dft", "energy_above_hull_meV_per_atom": 0, "magnetic_order": "antiferromagnetic", "kind_of_order_is_decided_in_this_method": false}, "notes_on_the_results": {"notes": ["The electrons, or their response, did not reach self-consistency.", "The remaining notes are on the crystal's structure and ground state.", "The ground state's moments on uranium are the spins alone, without the orbital moments that spin–orbit coupling brings. The real moments on uranium, and their order, may be quite different, and in many such metals they vanish.", "The magnetic order is undecided, since the lowest states are too close to rank with confidence.", "In its magnetic order, a distortion strains the crystal by up to 0.3% and shifts atoms by up to 0.02 Å, which is averaged out in the structure that is given."]}, "run_times": {"this_calculation": ["r²SCAN finite-difference Γ-point phonons with their ground state, with its SCF unconverged, 2 runs (20 atoms, 6×6×6 k-mesh, spin-polarised): 8.6 to 26 min each on 16 vCPUs."]}}